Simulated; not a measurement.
{"formula": "MgTe2O5", "space_group": "Pbcn", "property": "the electronic and static permittivities, Born charges and optical vibrations at Γ", "method": {"name": "the dielectric response, starting from the crystal as relaxed in r²SCAN0", "program": "our DFT code", "run_in": "r²SCAN0", "by_quantity": ["birefringence: r²SCAN0, of the electrons alone, at long wavelengths; in size", "refractive index: r²SCAN0, of the electrons alone, at long wavelengths"], "in_general": "Perturbation theory gives the electronic permittivity and, except in most magnets, the Born charges. Where it can't take the ground state's functional, another stands in. Harmonic vibrations give the ions' part. Against measurements, r²SCAN's electronic permittivity was typically 5% off (HSE06's 2%), at worst 31% high or 66% low, and the top frequency 3%. Across 120 crystals, r²SCAN's static permittivity was typically 4% off below 20, and 21% above. Our DFT code gives the electrons' response and force constants. A repeat uses VASP. Our own scripts take slopes where runs give only forces or Berry phases, impose symmetry and sum rules, find the modes, and apply Gonze and Lee's formulas.", "caveats": ["Our DFT code calculated the response to a field and the vibrations at Γ by perturbation theory in r²SCAN0, for the relaxed crystal. The force constants come from a coarser k-mesh than usual, and are corrected by the change that r²SCAN shows between the two. The field's k-mesh was a little too coarse. So the response is corrected by two thirds of the change that r²SCAN shows from that mesh to a converged one, since HSE06's electronic permittivity changed by about that share in our tests.", "Those differ slightly, which adds to the error of any difference between the runs, and can by itself fail a check."]}, "values": {"electronic_permittivity": 3.73, "static_permittivity": 13.7, "refractive_index": 1.932, "birefringence": 0.101, "lowest_optical_vibration_at_Γ_in_cm⁻¹": 39, "highest_vibration_at_Γ_without_the_longitudinal_shift_in_cm⁻¹": 857, "highest_vibration_at_Γ_with_the_longitudinal_shift_in_cm⁻¹": 857}, "structure": {"cell": {"a": 7.246, "b": 10.64, "c": 5.941}, "sites": [["Mg", "4c", 0, 0.0575, 0.25], ["Te", "8d", 0.1342, 0.3455, 0.0098], ["O", "4c", 0, 0.4352, 0.25], ["O", "8d", 0.1504, 0.0656, 0.5505], ["O", "8d", 0.1887, 0.2067, 0.1847]], "relaxed_in": "r²SCAN0", "starting_structure": "a measured one from the Crystallography Open Database"}, "notes_on_the_results": {"notes": ["Our DFT code calculated the response to a field and the vibrations at Γ by perturbation theory in r²SCAN0, for the relaxed crystal. The force constants come from a coarser k-mesh than usual, and are corrected by the change that r²SCAN shows between the two. The field's k-mesh was a little too coarse. So the response is corrected by two thirds of the change that r²SCAN shows from that mesh to a converged one, since HSE06's electronic permittivity changed by about that share in our tests. Uncorrected, its mean is 3.72.", "Electronic permittivity ε∞, with the ions held: 3.62 along a, 3.59 along b and 3.99 along c, with a mean of 3.73. Well below the gap and above the vibrations, the mean gives a refractive index of 1.932, and the birefringence is 0.101.", "Born charges in e, as means over directions: Mg +2.35 (principal values +1.99, +2.48 and +2.59), Te +3.96 (principal values +2.58, +3.51 and +5.79), O1 −2.55 (principal values −4.41, −2.15 and −1.09), O2 −1.77 (principal values −2.67, −1.59 and −1.04), O3 −2.09 (principal values −3.78, −1.36 and −1.14).", "Static permittivity, with the ions free and the cell held: 20.6 along a, 7.52 along b and 13.0 along c, with a mean of 13.7. Of the 9.96 that the ions add to the mean, 2.72 comes from the vibration at 63 cm⁻¹ (kinetic energy 87% Te and 13% O), 1.37 from that at 163 cm⁻¹ (63% O and 36% Te) and 1.24 from that at 90 cm⁻¹ (68% Te and 22% O). The polar vibrations' mean frequency, weighted by what each adds and taken over inverse squares, is 104 cm⁻¹.", "Optical vibrations at Γ, without the longitudinal shift, run from 39 to 857 cm⁻¹, and number 93. The lowest one's kinetic energy is 78% Te and 20% O, and the highest one's 92% O. With the field that a long polar wave brings, the polar vibrations reach 850 cm⁻¹ at most, so the highest frequency is still the 857 of one that isn't polar."]}, "run_times": {"this_calculation": ["Our DFT code, r²SCAN0 DFPT Γ-point phonons with their ground state (32 atoms, 12 k-points): 48 min on 32 vCPUs (Intel Xeon).", "Our DFT code, r²SCAN DFPT Γ-point phonons with their ground state, 2 runs (32 atoms): 36 s (12 k-points) and 3.5 min (36 k-points) on 16 vCPUs.", "Our DFT code, r²SCAN0 single point (32 atoms, 12 k-points): 24 s on 16 vCPUs (AMD EPYC).", "Our DFT code, r²SCAN0 DFPT permittivity and Born charges with their ground state (32 atoms, 12 k-points): 7.1 min on 32 vCPUs (AMD EPYC).", "Our DFT code, r²SCAN DFPT permittivity and Born charges with their ground state (32 atoms, 12 k-points): 1.7 min on 16 vCPUs (Intel Xeon).", "Our DFT code, r²SCAN DFPT permittivity and Born charges with their ground state (32 atoms, 36 k-points, further k-points of its own for the field's response): 47 s on 16 vCPUs (AMD EPYC).", "Together these used 31 vCPU-hours."]}}